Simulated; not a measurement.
{"formula": "Li3Co(CO3)(PO4)", "space_group": "P2_1/m", "property": "effective masses", "method": {"name": "r²SCAN+U without spin–orbit coupling or phonons, as the bare bands' conductivity masses, averaged over each edge's carriers at 300 K", "program": "The DFT code and BoltzTraP2 26.3.1"}, "notes": ["A carrier's mass is the harmonic mean over directions.", "The distance to the next band is the least at one k-point, among the states within 0.1 eV of the edge.", "The masses are averaged over magnetic domains.", "The moments are held in their order, which a real crystal may have lost at 300 K. Another order, even of nearly the same energy, can halve or double a heavy mass.", "Values are capped at 50 mₑ. A heavier mass is only rough, and the interpolation's noise can make it far too light.", "These masses can depend strongly on the U, and with the same U two codes differed by a quarter in one of our tests. Real carriers in such a crystal may hop as small polarons, which are left out.", "The remaining notes are on the crystal's structure and ground state.", "In our tests on oxides, the gap in r²SCAN with a U missed measured ones by 0.5 eV on average, and was about as often too wide as too narrow.", "r²SCAN+U can choose the wrong magnetic order, or give one to a crystal that really has none."], "caution": "Some of these results are doubtful; see the notes after them.", "structure": {"cell": {"a": 4.926, "b": 6.35, "c": 8.402, "beta": 96.49}, "sites": [["Li", "2e", 0.2004, 0.25, 0.1036], ["Li", "4f", 0.2669, 0.5153, 0.7269], ["Co", "2e", 0.784, 0.25, 0.6688], ["C", "2e", 0.6706, 0.25, 0.9599], ["P", "2e", 0.2649, 0.25, 0.4095], ["O", "2e", 0.1614, 0.25, 0.5734], ["O", "2e", 0.4872, 0.25, 0.8361], ["O", "2e", 0.5817, 0.25, 0.4322], ["O", "2e", 0.5996, 0.25, 0.1023], ["O", "2e", 0.9207, 0.25, 0.933], ["O", "4f", 0.1585, 0.062, 0.3031]], "relaxed_in": "r²SCAN+U (U = 2.3 eV on Co)", "starting_structure": "a calculated one from the Materials Project"}, "values": {"electron_mass_mₑ": "over 50", "electron_masses_by_direction_mₑ": {"along a": "over 50", "normal to the ab plane": "over 50", "along b": "over 50"}, "electron_density_of_states_mass_mₑ": 30, "effective_density_of_conduction_states_at_300_K_per_cm3": 4e+21, "distance_to_the_next_conduction_band_of_its_spin_eV": 0.0, "hole_mass_mₑ": "over 50", "hole_masses_by_direction_mₑ": {"at 21° from [10−1]": 30, "along b": "over 50", "at 9° from [101]": "over 50"}, "hole_density_of_states_mass_mₑ": 15, "effective_density_of_valence_states_at_300_K_per_cm3": 1.4e+21, "distance_to_the_next_valence_band_of_its_spin_eV": 0.02}, "ground_state": {"method": "r²SCAN+U", "program": "dft", "energy_above_hull_meV_per_atom": 52, "magnetic_order": "antiferromagnetic"}, "notes_on_the_results": {"notes": ["Electrons: 58 mₑ along a, 1400 normal to the ab plane and 1600 along b, with a harmonic mean of 160. Their density-of-states mass, with all bands and valleys, is 29.5 mₑ. At the edge's own wavevector, the next band of its spin lies 0.01 eV higher. Among the states within 0.1 eV of the edge, that vertical distance falls to zero.", "Holes: 30.3 mₑ at 21° from [10−1], 66 along b and 95 at 9° from [101], with a harmonic mean of 51. Their density-of-states mass, with all bands and valleys, is 14.6 mₑ. At the edge's own wavevector, the next band of its spin lies 0.11 eV lower. Among the states within 0.1 eV of the edge, that vertical distance falls to about 0.02 eV.", "The magnetic cell is twice as large as the crystal's primitive cell. That folds the bands, so the next band can be the same one, brought from another wavevector."], "on_the_method": {"known_error": "We have no test on magnets or on bands as narrow as its electrons' and holes', whose masses depend strongly on the functional and the U, and whose real carriers often hop as small polarons."}}, "run_times": {"this_property": ["r²SCAN+U single point with band energies, 7 runs (52 atoms, 72 k-points, spin-polarised): from 99 s (bands at 1 k-point) to 7.5 min (bands at 160 k-points) on 16 vCPUs (Intel Xeon), summing to 35 min.", "BoltzTraP2, band interpolation and Boltzmann transport (52 atoms, 20 bands, 180 irreducible k-points): 5 s on 4 vCPUs (AMD EPYC).", "Together these used 9.2 vCPU-hours."]}}